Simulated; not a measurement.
{"formula": "Ba2Mg2Sb2O", "space_group": "P6_3/mmc", "property": "large polarons", "method": {"name": "r²SCAN+rVV10, by Fröhlich's model and Feynman's solution of it, from the band masses, the Born charges and the vibrations at Γ, with the response to a field in r²SCAN", "program": "dft", "known_error": "In our tests on six simple semiconductors and halides, the electrons' coupling lay within 20% of the value that follows from measurements in five (listed by Devreese, arXiv:cond-mat/0004497) and was half of it in CuCl (whose measured phonon we took from memory), and holes, edges of d or f bands and compounds of Pb, Bi or Po weren't tested."}, "notes": ["Spin–orbit coupling is left out. Where an edge is made of the levels of Sb, other than s levels, it can change that carrier's mass severalfold, and the other values change with the mass.", "Masses are in electron masses, at the polar phonons' energy from each band edge, and α is the Fröhlich coupling. The model leaves out short-range forces, which can trap a carrier whatever its α.", "The remaining notes are on the crystal's structure and ground state.", "Without spin–orbit coupling, a narrow gap in r²SCAN+rVV10 of a compound of Sb, Te, Hg or Tl can be too wide as well as too narrow.", "With spin–orbit coupling a gap in r²SCAN+rVV10 is usually too narrow, so it needn't be nearer the real one than the gap without."], "caution": "Some of these results are doubtful; see the notes after them.", "structure": {"cell": {"a": 4.773, "c": 20.07}, "sites": [["Ba", "2a", 0, 0, 0], ["Ba", "2b", 0, 0, 0.25], ["Mg", "4f", "1/3", "2/3", 0.1523], ["Sb", "4f", "1/3", "2/3", 0.6116], ["O", "2c", "1/3", "2/3", 0.25]], "relaxed_in": "r²SCAN+rVV10", "starting_structure": "a calculated one from the Open Quantum Materials Database"}, "values": {"electron_frohlich_coupling": 0.932, "electron_polaron_binding_meV": 24, "electron_polaron_mass_m_e": 0.38, "hole_frohlich_coupling": 1.03, "hole_polaron_binding_meV": 26, "hole_polaron_mass_m_e": 0.62, "mean_longitudinal_polar_phonon_meV": 25}, "ground_state": {"method": "r²SCAN+rVV10", "program": "dft", "energy_above_hull_meV_per_atom": 78, "magnetic_order": "none"}, "notes_on_the_results": {"notes": ["ε∞ is 7.82 and ε₀ is 15.4, and 1/ε∞ − 1/ε₀, as a mean over directions, is 0.0629. The longitudinal polar modes that screen most lie between 15 and 39 meV.", "Electrons, at M: the conductivity mass is 0.31, and α uses ⟨√m⟩² = 0.37. Summed over the polar modes, α is 0.93, and with a mean phonon of 25 meV the length √(ħ/2mω) is 20.2 Å. The polaron is bound by 23.7 meV, and its mass is 0.38. With the band's anisotropy, the coupling is taken to add to the polaron's mass as α = 1.14 would in a round band. By direction and band, the masses run from about 0.14 to 0.74 or more, so one mass stands for them only roughly.", "Holes, at Γ: the conductivity mass is 0.51, and α uses ⟨√m⟩² = 0.45, over 2 bands. Summed over the polar modes, α is 1.03, and with a mean phonon of 25 meV the length √(ħ/2mω) is 18.3 Å. The polaron is bound by 26.3 meV, and its mass is 0.62. With the band's anisotropy, the coupling is taken to add to the polaron's mass as α = 1.15 would in a round band. By direction and band, the masses run from about 0.12 to 1.1 or more, so one mass stands for them only roughly.", "With so narrow a calculated gap, ε∞ and a light band's mass can be far off, and the polarons' values with them."]}, "run_times": {"this_property": ["r²SCAN+rVV10 finite-difference Γ-point phonons with their ground state (14 atoms, 72 k-points): 48 s on 16 vCPUs (AMD EPYC).", "r²SCAN DFPT permittivity and Born charges with their ground state (14 atoms, 72 k-points, 243-point k-mesh for the density and further k-points of its own for the field's response): 93 s on 16 vCPUs (Intel Xeon).", "r²SCAN+rVV10 single point with band energies, 2 runs (14 atoms, 50 k-points): 11 s (bands at 49 k-points) and 13 s (bands at 42 k-points) on 16 vCPUs (Intel Xeon).", "Together these used 44 vCPU-minutes."]}}